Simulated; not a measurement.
{"formula": "Sr2NI", "space_group": "R-3m", "property": "refractive index and optical absorption", "method": {"name": "r²SCAN+rVV10 by independent particles, moved to HSE06's gap, without excitons, local fields, phonons or spin–orbit coupling", "program": "dft", "known_error": "In our tests on 54 crystals with direct gaps over 1.2 eV, it missed the refractive index measured below the gap by 3% on average, while Abbe numbers were about a quarter too high, and absorption near the edge was often only half the measured."}, "notes": ["If p, d or f levels of I form a band edge, spin–orbit coupling mixes them, which can brighten a weak or forbidden transition, though not one that parity forbids.", "The onsets share the error of HSE06's gap. In our tests on 150 semiconductors to which it gave 1 to 4 eV, HSE06 missed the measured gap by 0.3 eV on average, and was up to about 1 eV too narrow in ionic ones.", "Coordinates of k are in the reciprocal axes of the conventional cell.", "The remaining notes are on the crystal's structure and ground state.", "The gap in r²SCAN+rVV10 is typically 20 to 30% too narrow, by our tests."], "values": {"refractive_index_at_long_wavelengths": 2.21, "electronic_permittivity": 4.9, "refractive_index_at_589_nm": 2.35, "refractive_index_at_589_nm_by_polarisation": {"across c": 2.32, "along c": 2.39}, "birefringence_at_long_wavelengths": 0.055, "birefringence_at_589_nm": 0.067, "abbe_number": 11, "onset_of_direct_absorption_at_1_per_μm_eV": 2.89, "onset_above_band_gap_eV": 0.05, "onset_of_direct_absorption_at_10_per_μm_eV": 3.58, "direct_absorption_at_589_nm_per_μm": 0, "efficiency_of_an_ideal_solar_cell_0.5_μm_thick_by_direct_absorption_percent": 5.8}, "structure": {"cell": {"a": 3.994, "c": 23.087}, "sites": [["Sr", "6c", 0, 0, 0.2765], ["N", "3a", 0, 0, 0], ["I", "3b", 0, 0, 0.5]], "relaxed_in": "r²SCAN+rVV10", "starting_structure": "a measured one from the Crystallography Open Database"}, "ground_state": {"method": "r²SCAN+rVV10", "program": "dft", "energy_above_hull_meV_per_atom": 0, "magnetic_order": "none"}, "notes_on_the_results": {"notes": ["Every transition is moved up by 0.65 eV, which makes the least direct gap 2.85 eV, as in HSE06. That is also its band gap, to within 0.02 eV.", "The transition across r²SCAN+rVV10's least direct gap, at the zone-boundary point k = (0, 0.5, 1), is weak: its Kane energy 2|p|²/m is 0.27 eV, as a mean over polarisations (0.18 across c and 0.44 along c). The first transition at that point whose mean Kane energy is 1 eV or more lies 0.78 eV higher.", "The polarisations' onsets lie close together: their spread, from where one reaches 1 per μm to where all do, is 0.02 eV.", "Up to 10 eV, the mean ε₂, smoothed, has peaks of 6.4 at 4.2 eV, 7.0 at 7.8 eV and 6.8 at 8.5 eV.", "Sunlight (AM1.5G) offers 2.8 mA/cm² above the band gap of 2.84 eV, of which a film 500 nm thick on a mirror, with no reflection at its front, absorbs 2.5. With only the radiative loss of a perfect absorber with that gap, a film's efficiency would be 5.8%."]}, "run_times": {"this_property": ["HSE06 single point with band energies (4 atoms, 100 k-points, bands at 3 k-points): 10 s on 16 vCPUs (AMD EPYC).", "r²SCAN+rVV10 single point with independent-particle optics, 2 runs (4 atoms, 196 k-points): 10 s (1 k-point for the optics, 18 empty bands) and 2.5 min (30 empty bands) on 4 vCPUs (AMD EPYC).", "Together these used 13 vCPU-minutes."]}}